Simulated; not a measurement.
{"formula": "VO(PO4)", "space_group": "P4/n", "property": "Seebeck coefficient against doping and temperature", "of": {"carriers": "holes"}, "method": {"name": "Boltzmann equation at a constant relaxation time, on HSE06's bands with spin–orbit coupling, as our own script fitted them to its levels and r²SCAN's", "program": "The DFT code and BoltzTraP2 26.3.1", "known_error": "In our only tests with gaps over 1 eV in r²SCAN, on three oxides and TiCoSb, whose gaps reach 2.2 eV, it fell short of all 14 measured coefficients, typically by a third."}, "notes": ["BoltzTraP2 interpolated the bands from 162 k-points that symmetry leaves distinct, and misses further points near the edges by about 2 meV.", "Each mass is that of one parabolic band with as many holes and the same conductivity or Seebeck coefficient.", "The values without an axis are for grains of all orientations side by side.", "While one sign of carrier conducts, the coefficient depends on how the relaxation time changes with energy, and not on its length. The second set of values has scattering in proportion to the density of states, which in doped crystals missed measurements by more, nearly always falling short, and sometimes had the wrong sign.", "Doping only moves the Fermi level in the static crystal's bands, which is crude at 10²¹ per cm³. Phonon drag and polarons are left out, and whether the crystal can be so doped or so heated isn't calculated.", "The remaining notes are on the crystal's structure and ground state.", "In our tests on thirteen oxides of pentavalent V, the gap in r²SCAN was from 13% narrower than the measured one to 30% wider, and more often wider."], "caution": "Some of these results are doubtful; see the notes after them.", "structure": {"origin_choice": 2, "cell": {"a": 6.006, "c": 4.243}, "sites": [["V", "2c", 0.25, 0.25, 0.2957], ["P", "2a", 0.25, 0.75, 0], ["O", "2c", 0.25, 0.25, 0.667], ["O", "8g", 0.05, 0.6961, 0.7903]], "relaxed_in": "r²SCAN+rVV10", "starting_structure": "a calculated one from the Materials Project"}, "values": {"net_doping_per_cm3": [1e+18, 1e+19, 1e+20, 1e+21], "seebeck_coefficient_microvolt_per_K": {"300 K": [844, 645, 447, 250], "600 K": [889, 691, 492, 293], "900 K": [913, 714, 516, 317]}, "seebeck_coefficient_with_scattering_by_density_of_states_microvolt_per_K": {"300 K": [832, 633, 436, 249], "600 K": [906, 708, 509, 312], "900 K": [929, 731, 532, 333]}, "seebeck_coefficient_by_axis_microvolt_per_K": {"a": {"300 K": [847, 649, 451, 254], "600 K": [893, 695, 496, 297], "900 K": [918, 720, 521, 322]}, "c": {"300 K": [840, 642, 443, 246], "600 K": [885, 686, 488, 289], "900 K": [907, 708, 510, 311]}}, "conductivity_over_relaxation_time_1e18_per_ohm_m_s": {"300 K": [0.0038, 0.038, 0.38, 3.7], "600 K": [0.0033, 0.033, 0.33, 3.3], "900 K": [0.0031, 0.031, 0.31, 3.0]}, "conductivity_over_relaxation_time_by_axis_1e18_per_ohm_m_s": {"a": {"300 K": [0.0028, 0.028, 0.28, 2.8], "600 K": [0.0026, 0.026, 0.26, 2.5], "900 K": [0.0024, 0.024, 0.24, 2.4]}, "c": {"300 K": [0.0058, 0.058, 0.58, 5.6], "600 K": [0.0049, 0.049, 0.49, 4.8], "900 K": [0.0044, 0.044, 0.44, 4.3]}}, "fermi_level_below_the_valence_band_top_eV": {"300 K": [-0.19, -0.14, -0.08, -0.01], "600 K": [-0.43, -0.32, -0.2, -0.07], "900 K": [-0.69, -0.51, -0.33, -0.14]}, "conductivity_mass_in_electron_masses": {"300 K": [7.4, 7.4, 7.4, 7.6], "600 K": [8.4, 8.4, 8.4, 8.5], "900 K": [9.2, 9.2, 9.2, 9.3]}, "seebeck_mass_in_electron_masses": {"300 K": [15, 15, 15, 15], "600 K": [11, 11, 11, 10], "900 K": [8.6, 8.6, 8.6, 8.4]}, "highest_power_factor_over_relaxation_time_1e10_W_per_m_K2_s": {"300 K": 23, "600 K": 28, "900 K": 30}, "doping_at_that_power_factor_per_cm3": {"300 K": 1e+21, "600 K": 1e+21, "900 K": 1e+21}, "seebeck_coefficient_at_that_power_factor_microvolt_per_K": {"300 K": 250, "600 K": 293, "900 K": 317}, "gap_of_these_bands_eV": 3.65}, "ground_state": {"method": "r²SCAN+rVV10", "program": "dft", "energy_above_hull_meV_per_atom": 0, "magnetic_order": "none"}, "notes_on_the_results": {"notes": ["The holes are so heavy that they may hop rather than move in bands, which the calculation assumes.", "The bands are r²SCAN's, corrected by a fit to HSE06's own levels at 39 k-points. Near the edges the fit misses a point that is left out of it by about 2 meV, on average.", "The bands have a gap of 3.65 eV, against a gap of 2.34 eV in r²SCAN with spin–orbit coupling.", "Within 0.3 eV of their top, the valence bands have maxima at R (2 valleys, shared by 2 bands), at Γ (one valley, 0.03 eV lower), at a point near k = (0.07, 0.13, 0.5) (one valley, 0.12 eV lower) and at Z (one valley, shared by 2 bands, 0.23 eV lower). Here k is in the reciprocal axes of the conventional cell. Valleys with a barrier of under 15 meV between them count as one.", "The highest power factor is sought among the dopings of 10¹⁷ to 10²¹ per cm³ that give the coefficient the carriers' own sign, and leave the Fermi level within 0.5 eV of the gap. At 300, 600 and 900 K it is still rising at one of those limits."]}, "run_times": {"this_property": ["r²SCAN single point, 2 runs (14 atoms): 7 s (54 k-points) and 11 s (216 k-points) on 4 vCPUs (AMD EPYC).", "r²SCAN single point with band energies, 3 runs (14 atoms, 54 k-points): from 5 s (bands at 18 k-points) to 10 s (bands at 68 k-points) on 4 vCPUs (Intel Xeon), summing to 24 s.", "r²SCAN+SOC single point with band energies, 4 runs (14 atoms, 54 k-points): from 6 s (bands at 9 k-points) to 20 s (bands at 134 k-points) on 16 vCPUs (AMD EPYC), summing to 47 s.", "Gaussian-process model of a hybrid's correction to the bands, 3 runs: 1 to 2 s each on 4 vCPUs (AMD EPYC), summing to 4 s.", "HSE06+SOC single point with band energies, 2 runs (14 atoms, 36 k-points, light settings): 56 s (bands at 18 k-points) and 56 s (bands at 12 k-points) on 16 vCPUs (AMD EPYC).", "BoltzTraP2, band interpolation and Boltzmann transport (14 atoms, 12 bands, 162 irreducible k-points): 5 s on 4 vCPUs (AMD EPYC).", "BoltzTraP2, band interpolation and search for valleys (14 atoms, 12 bands, 162 irreducible k-points): 2 s on 4 vCPUs (AMD EPYC).", "Together these used 46 vCPU-minutes."]}}